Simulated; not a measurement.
{"material": "amorphous Ti₈₂Al₁₈ oxide", "nominal_atomic_percent": {"Al": 6.19, "O": 65.64, "Ti": 28.18}, "how_its_cells_were_made": "The learned potential PET-MAD-S 1.6 cooled 6 melts of about 99 atoms (starting temperature 2800 to 3200 K) at 62 to 210 K/ps, with its pressure corrected to DFT's, to 45% of their starting temperature, and then to 300 K in a few ps. VASP, in r²SCAN+rVV10 without spin, then relaxed each glass's atoms and volume at 0 K. Springs kept the hot anions from pairing. So fast a quench leaves more disorder than a real glass has, and the composition may really crystallise or unmix.", "cell": "Number 1 of 6. One cell's values scatter about the glass's.", "atoms_in_the_cell": {"Al": 6, "O": 65, "Ti": 28}, "structure": {"method": "A learned potential's quench, last relaxed in r²SCAN+rVV10 by our DFT code.", "cubic_cell_side_angstrom": 10.303, "positions_angstrom": {"Al": [[9.82, 5.85, 1.4], [8.75, 8.26, 9.57], [4.88, 1.2, 4.92], [9.21, 3.97, 7.58], [8.37, 1.27, 7.49], [5.16, 3.3, 7.06]], "O": [[5.22, 5.82, 1.53], [4.56, 9.14, 1.95], [8.63, 2.63, 6.19], [0.5, 6.21, 5.81], [7.08, 5.83, 4.6], [3.51, 9.91, 4.75], [5.44, 3.03, 0.77], [10.28, 4.07, 1.65], [9.11, 4.22, 4.27], [9.12, 1.8, 3.24], [5.35, 2.4, 8.6], [4.81, 0.49, 6.62], [5.1, 0.14, 10.27], [6.26, 4.6, 6.76], [1.97, 6.5, 7.94], [3.02, 1.9, 0.63], [4.68, 4.75, 3.87], [6.89, 4.93, 9.74], [0.45, 8.61, 1.7], [10.01, 6.54, 3.07], [5.9, 2.53, 5.63], [2.72, 7.18, 2.05], [0.09, 1.29, 1.0], [3.28, 2.14, 5.14], [6.79, 0.49, 2.06], [3.44, 4.78, 9.65], [3.31, 7.36, 10.03], [1.41, 3.39, 9.78], [1.65, 8.03, 4.35], [0.91, 1.89, 5.52], [6.02, 10.09, 4.57], [4.67, 7.59, 4.13], [0.45, 10.21, 4.29], [7.91, 2.45, 1.04], [8.07, 7.49, 8.11], [1.03, 6.13, 0.34], [2.3, 9.7, 10.08], [2.76, 4.31, 1.93], [6.42, 7.89, 10.19], [4.62, 8.89, 7.99], [9.95, 0.77, 8.09], [2.18, 4.4, 4.8], [7.11, 0.27, 8.22], [3.46, 3.63, 7.35], [8.18, 2.79, 8.54], [8.27, 9.66, 0.34], [8.78, 6.96, 0.46], [9.65, 5.11, 8.94], [8.98, 7.88, 4.95], [1.81, 2.25, 3.02], [8.49, 5.24, 6.51], [6.5, 8.11, 6.03], [1.42, 9.19, 6.98], [4.59, 1.86, 3.18], [6.94, 3.29, 3.44], [0.21, 8.59, 9.32], [2.46, 1.37, 8.34], [3.54, 7.5, 6.32], [8.65, 9.55, 3.15], [2.44, 10.11, 2.53], [8.44, 0.18, 5.87], [8.03, 5.18, 1.89], [5.45, 6.42, 8.08], [0.69, 3.89, 7.31], [6.74, 7.65, 2.38]], "Ti": [[7.61, 9.24, 4.79], [1.68, 7.54, 6.24], [8.66, 3.62, 2.58], [3.22, 8.41, 3.24], [3.14, 2.82, 9.25], [1.46, 8.01, 0.31], [5.39, 0.32, 8.41], [8.74, 0.59, 1.58], [6.85, 3.18, 9.83], [1.15, 10.24, 8.43], [7.27, 3.92, 5.29], [2.03, 3.29, 6.18], [6.08, 2.2, 2.19], [3.47, 5.72, 0.92], [6.96, 6.33, 0.69], [3.31, 3.6, 3.57], [1.08, 5.12, 8.92], [10.24, 8.44, 3.43], [1.22, 2.69, 1.28], [6.28, 9.09, 1.28], [3.88, 7.17, 8.28], [5.69, 6.25, 3.45], [2.1, 0.8, 4.18], [3.47, 0.12, 0.95], [9.35, 6.03, 4.84], [7.01, 6.54, 7.08], [9.61, 1.33, 4.9], [4.77, 8.96, 5.98]]}}, "density": {"method": "The volume that VASP's r²SCAN+rVV10 gave after the learned potential's quench.", "known_error": "It was 4% from the measured density (root mean square) in 45 oxide glasses and dense films.", "g_per_cm3": 3.86}, "thermal_conductivity": {"method": "Calculated by the harmonic theory of Allen and Feldman, in r²SCAN+rVV10 without spin, by our plane-wave PAW DFT code. That relaxed the cell's atoms again at its volume, to 0.003 eV/Å, and found its force constants by perturbation theory, at 500 eV and Γ. They were interpolated to 4×4×4 wavevectors, with the long-ranged forces of the Born charges. A mode's diffusivity sums its couplings to the others by the heat flux, and we gave that sum's delta function a Gaussian's standard deviation of 1.3 meV, which is four spacings of the lower half of the modes. The modes have Bose–Einstein statistics, and the structure is frozen at every temperature. Anharmonicity, the long free paths of sound waves, any electrons' heat and a film's interfaces are left out.", "known_error": "It usually reads low, and it failed its check on films. For about 55 bulk oxide glasses at room temperature, it gave a median 0.8 of the measured value, and 0.65 to 1.1 for eight in ten. About a quarter of those were measured as diffusivities, which we multiplied by our own heat capacities. For 19 oxide and nitride films the median was 0.8 too, but that range was 0.5 to 1.6, and it predicted the changes between one laboratory's films no better than assuming none. In–Zn and In–Ga–Zn oxides read 0.45 to 0.75, and no oxide of Hf or Zr could be checked. Other temperatures are nearly unchecked, and the cold values can be much lower still, as Si₃N₄'s was at 100 K.", "at_300_k_w_per_m_k": 1.31, "along_x_y_and_z_at_300_k_w_per_m_k": [1.3, 1.36, 1.25], "by_temperature_w_per_m_k": {"100 K": 0.554, "150 K": 0.838, "200 K": 1.05, "250 K": 1.2, "300 K": 1.31, "400 K": 1.45, "500 K": 1.52, "600 K": 1.57}}, "dielectric_response": {"method": "Perturbation theory in r²SCAN+rVV10 by our DFT code, on a shifted 2×2×2 mesh, with the ions' part from the harmonic modes at Γ. One soft mode can dominate that part in a cell.", "known_error": "These weren't themselves checked against measurements. In 356 oxide cells both constants were a median 2% above those of a method in VASP, whose static constant erred by about 25% against measured oxides. That one was 1.6 to 1.8 times too high for five of nine films with much La or Zr, and only 0.4 to 0.6 of the four highest measured constants, those of Nb₂O₅, SrTa₂O₆, LaLuO₃ and a bismuth borate.", "electronic_dielectric_constant": 5.2, "static_dielectric_constant": 26.0, "mean_born_charges_e": {"Al": 3.46, "O": -2.55, "Ti": 5.17}}, "notes_on_the_results": {"remarks": ["1 of the 6 melts showed Bragg peaks at first, and ended amorphous only when cooled again, faster."]}, "run_times": ["r²SCAN+rVV10 relaxation, perturbation theory with a field and Allen–Feldman sums in our DFT code (99 atoms): 432 s on 16 vCPUs (AMD EPYC)."]}